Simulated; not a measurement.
{"formula": "BaCoNpO5", "space_group": "C2/c", "property": "relaxed structure and formation energy", "method": {"name": "r²SCAN+U (U = 2.3 eV on Co and 1 eV on Np)", "program": "dft", "known_error": "On 18 oxides and halides of Np and Pu in our tests, each left out of the fit of its elements' energies, it missed measured formation enthalpies by 0.04 eV per atom on average, but, partly against estimated enthalpies, it put some halides 0.05 to 0.27 too low."}, "notes": ["A learned potential took the relaxation's first steps, and DFT finished it. No distortion of lower symmetry was looked for, except any that an order of spins or orbitals brings, so the crystal may be unstable against one.", "The values with spin–orbit coupling rest on a further run, with no atom moved and the spins started along c. All the others leave it out.", "The hull is built from a list of measured and predicted phases of these elements, in the same method. Most of those were relaxed by a learned potential and then loosely by DFT, which in a few left the potential's cell as it was.", "The energies of the metals with a U, and of O₂, F₂ and Cl₂, each have a shift that is fitted to measured formation enthalpies.", "A label such as O1 counts that element's sites, in the structure's order.", "The formation energy is relative to bcc Ba, Co's fitted energy, Np's fitted energy and O₂'s fitted energy.", "Our list of phases has no other structure of this formula, so none was compared.", "The moments on neptunium are the spins alone, without the orbital moment, which opposes the spin and is usually as large or larger. The real moments on neptunium, and their order, may be quite different, or they may vanish.", "Neptunium has no stable isotope, so this crystal is radioactive.", "The formation energy isn't corrected for spin–orbit coupling.", "In our tests on oxides, the gap in r²SCAN with a U missed measured ones by 0.5 eV on average, and was about as often too wide as too narrow.", "With spin–orbit coupling a gap in r²SCAN+U is usually too narrow, so it needn't be nearer the real one than the gap without.", "r²SCAN+U can choose the wrong magnetic order, or give one to a crystal that really has none."], "caution": "Some of these results are doubtful; see the notes after them.", "values": {"formation_energy_eV_per_atom": -2.669, "energy_above_hull_meV_per_atom": 67, "band_gap_eV": 1.55, "gap_is_direct": false, "least_direct_gap_eV": 2.05, "density_g_per_cm3": 6.58, "volume_Å3_per_atom": 16.18, "magnetic_order": "ferromagnetic", "kind_of_order_is_decided_in_this_method": true, "net_moment_μB_per_formula_unit": 4.0, "band_gap_with_spin_orbit_eV": 1.36, "dimensions_of_bonding": 3, "is_polar": false, "nearest_neighbours_Å": {"Co–O": 1.97, "Np–O": 2.04, "Ba–O": 2.61}, "neighbours": {"Ba": "7 O at 2.61 to 2.91 Å", "Co": "4 O (2 at 1.97 and 2 at 1.98 Å) [CoO₄ tetrahedron, angles 100 to 115°]", "Np": "6 O (2 at 2.04, 2 at 2.06 and 2 at 2.10 Å) [NpO₆ octahedron, angles 87 to 93°]", "O1": "2 Np at 2.10 Å (144° apart) and 1 Ba at 2.61 Å", "O2": "1 Co at 1.97 Å, 1 Np at 2.06 Å and 2 Ba at 2.72 and 2.91 Å", "O3": "1 Co at 1.98 Å, 1 Np at 2.04 Å and 1 Ba at 2.70 Å"}, "shortest_distances_of_other_pairs_Å": {"Ba–Co": 3.49, "Co–Np": 3.65, "Ba–Np": 3.73, "Np–Np": 3.99}, "lowest_mixture_of_other_formulas": [{"formula": "BaNpO4", "space_group": "Pbcm", "share_of_atoms": 0.375, "formation_energy_eV_per_atom": -3.227, "structure_is_from": "the Materials Project"}, {"formula": "Ba2CoNpO6", "space_group": "Fm-3m", "share_of_atoms": 0.312, "formation_energy_eV_per_atom": -2.868, "structure_is_from": "our own calculations"}, {"formula": "Co3O4", "space_group": "Fd-3m", "share_of_atoms": 0.219, "formation_energy_eV_per_atom": -1.309, "structure_is_from": "the Materials Project"}, {"formula": "NpO2", "space_group": "Fm-3m", "share_of_atoms": 0.094, "formation_energy_eV_per_atom": -3.662, "structure_is_from": "the Materials Project"}], "energy_above_that_mixture_meV_per_atom": 67}, "structure": {"cell": {"a": 7.207, "b": 9.809, "c": 7.983, "beta": 113.42}, "sites": [["Ba", "4e", 0, 0.333, 0.25], ["Co", "4e", 0, 0.6889, 0.25], ["Np", "4a", 0, 0, 0], ["O", "4e", 0, 0.067, 0.25], ["O", "8f", 0.0901, 0.1948, 0.5958], ["O", "8f", 0.2056, 0.4402, 0.9094]], "relaxed_in": "r²SCAN+U (U = 2.3 eV on Co and 1 eV on Np)", "before_relaxation": {"source": "a calculated one from the Alexandria database", "space_group": "C2/c", "cell": {"a": 7.377, "b": 9.888, "c": 8.073, "beta": 114.74}, "sites": [["Ba", "4e", 0, 0.331, 0.25], ["Co", "4e", 0, 0.6904, 0.25], ["Np", "4a", 0, 0, 0], ["O", "4e", 0, 0.0637, 0.25], ["O", "8f", 0.0877, 0.1961, 0.5945], ["O", "8f", 0.2085, 0.4413, 0.9026]]}}, "notes_on_the_results": {"notes": ["Through its 7 O, Ba shares edges with 2 Ba, 1 Co and 4 Np, and corners with 4 Co. Through its 4 O, Co shares an edge with 1 Ba, and corners with 4 Ba and 4 Np. Through its 6 O, Np shares edges with 4 Ba, and corners with 4 Co and 2 Np (Np–O–Np 144°).", "The gap depends on the magnetic order: on the k-points of the final runs in r²SCAN+U, an order with opposed spins at +1.7 meV per Co or Np atom has a gap about 0.4 eV wider than the given order's.", "Occupations of the d and f shells' natural orbitals, out of 1 for each spin, with U = 2.3 eV on Co and 1 eV on Np: Co, majority 0.99 × 4, 0.98 and minority 0.99 × 2, 0.11, 0.10 × 2; Np, majority 1.00, 0.42, 0.39, 0.30, 0.16, 0.14, 0.13 and minority 0.28, 0.25, 0.22, 0.13 × 2, 0.11, 0.00. These 5f orbitals are found without spin–orbit coupling, which would mix them, so the real states are combinations of them.", "The electrons with a U may settle in several states, and this is the lowest that a search found in this cell.", "The band gap runs from the top of the valence bands at Γ in the minority spin to the bottom of the conduction bands at Γ in the other. The least direct gap within one spin lies at Γ."]}, "run_times": {"relaxation_and_ground_state": ["The learned potential PET-OMat, first guess at the structure, which DFT may not use (16 atoms): 7 s on 4 vCPUs (AMD EPYC).", "r²SCAN+U single point, 11 runs (16 atoms): from 13 s (45 k-points, light settings) to 95 s (45 k-points, spin-polarised) on 4 vCPUs, summing to 9.3 min.", "r²SCAN+U single point, 13 runs: from 19 s (16 atoms, 45 k-points, spin-polarised, light settings) to 2.2 min (32 atoms, 90 k-points, spin-polarised) on 16 vCPUs, summing to 12 min.", "r²SCAN+U search for the lowest filling of the orbitals, 2 runs (16 atoms, 12 k-points, spin-polarised, light settings): 35 to 85 s each on 4 vCPUs.", "r²SCAN+U relaxation (16 atoms, 45 k-points, spin-polarised, 8 steps): 1.8 min on 16 vCPUs (Intel Xeon).", "r²SCAN+U single point with band energies, 3 runs (16 atoms, 180 k-points, spin-polarised): from 38 s (bands at 20 k-points) to 61 s (bands at 108 k-points) on 16 vCPUs, summing to 2.4 min.", "r²SCAN+U single point with band energies (16 atoms, 24 k-points, bands at 15 k-points, spin-polarised): 64 s on 4 vCPUs (Intel Xeon).", "r²SCAN+U+SOC single point with band energies, 2 runs (16 atoms, 24 k-points): 1.7 min (bands at 15 k-points) and 11 min (with a search for the band edges over many further k-points) on 16 vCPUs (Intel Xeon).", "Together these used 8.4 vCPU-hours."]}}